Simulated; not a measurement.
{"film": "organosilicate glass (SiCOH) with two methyl groups to three Si", "guest": "La", "charge": "+1", "method": "Plane-wave PAW DFT in our DFT code, at Γ, in fixed periodic cells with one added atom of the guest. Many starts were proposed by a learned potential, and r²SCAN found every structure here, with a cutoff of 330 eV, coarse grids and a held total spin. Energies are single points at those structures, with a free spin and the program's search for lower electronic states, in r²SCAN, r²SCAN+rVV10 and PBEsol at 570 eV, and in HSE06 and DD-PBE0 at 510 eV. (The cutoffs are smooth, and the program's warnings quote their upper ends, 10% higher.) Another method may prefer another site, spin or path than r²SCAN's. DD-PBE0 is PBE0 with 1/ε∞ of exact exchange, here 0.48. A full shell with a wide gap was tested for a magnetic state only in r²SCAN. There is no spin–orbit coupling, and no thermal or zero-point term. A cell's highest filled and lowest empty Kohn–Sham levels are given where they lie at the guest, shifted for its images, which can put them outside the gap.", "cells": "The film is modelled by 5 periodic cells, with no surface, which were chosen from 12 for a low energy and a wide gap. Each was built from chosen groups, with no dangling bond, by Wooten, Winer and Weaire's bond switching on our own rough springs, at a chosen 1.45 g/cm³, so its chemistry is assumed, and a deposited film has more defects. The learned potential PET-MAD-S 1.6 then relaxed each, with or without a brief anneal, and kept whichever of 50 or more local disturbances lowered it, and r²SCAN+rVV10 relaxed it to zero stress. This record uses 4 of them.", "check_against_measurements": "This film and charge haven't been checked. In the method's main check, which it missed, singly charged ions' barriers in SiO₂ and As₂Se₃ were about a quarter too low. Six looser comparisons were from 56% too low to 31% too high, and four disputed or doubtful measurements were missed by factors of 2 to 9.", "known_errors": "Cells' barriers scatter by a median 21% of their mean. A missed chain leaves a barrier too high, and a missed site too low. Searched twice as hard from another seed, 11 barriers under 2.8 eV moved by a mean of 7% (37% at worst). Higher ones are usually too high: 11 moved by a mean of 12% (39% at worst), mostly downwards. The RPA, at r²SCAN's structures, differed from 113 full shells' barriers by a mean of 4%, and VASP's r²SCAN from 14 barriers by 1%. In cells four times as large, 9 barriers at charge +1 moved by a mean of 1.4%, and 3 other saddles weren't found again. Real films have rarer and deeper traps, and other defects, than a few small cells do.", "film_alone": {"atoms_in_a_cell": {"Si": 27, "C": 18, "O": 45, "H": 54}, "density_g_per_cm3": 1.6, "r²SCAN_permittivity_at_Γ_as_a_median_of_three_cells": {"static": 3.08, "optical": 2.09}, "gap_at_Γ_eV": {"r²SCAN": 6.3, "r²SCAN+rVV10": 6.16, "PBEsol": 5.66, "HSE06": 7.13, "DD-PBE0": 9.95}}, "definitions": "A cell's barrier is the highest top on the lowest chain of hops found that takes the guest from its lowest site to a site at least 10 Å away, and counts from the lowest site. The search, in r²SCAN, pulled the guest from the low sites in many directions, ran elastic bands between some of them, converged the saddles that mattered, and relaxed to both sides of each. The other methods were run only at the first site and r²SCAN's one or two highest tops, so they can miss their own highest. It's that atom's own barrier, with no field and no other defect. The charge is the whole cell's, and the barrier has no correction for its images. The film's strain energy is that of its atoms as they stand, with the guest taken away, over the untouched film. Its lasting change compares the last site with the first, each emptied and relaxed. Two of the film's atoms count as bonded up to 0.33 Å over their covalent radii's sum, unless both are Si, Ge, B or P and they share two or more N, O or C neighbours. A bond is listed as broken or made only if their distance also changes by over 0.5 Å, and a metal's contacts with metals, Si or Ge aren't listed.", "this_charge's_mean_energy_over_the_stablest_at_mid-gap_eV": {"r²SCAN": 0.0, "HSE06": 0.0}, "mean_barrier_eV": {"r²SCAN": 3.77, "r²SCAN+rVV10": 3.81, "PBEsol": 3.52, "HSE06": 3.79, "DD-PBE0": 3.95}, "methods_spread_percent_of_r²SCAN's": 11, "methods_agree_on_the_cells'_order": true, "rates": {"about": "log₁₀ of the rate a second of such a move, from each method's mean barrier, with an assumed prefactor of 10¹³ a second, no field, and the film and the charge unchanged. An error of 0.2 eV is 1.5 powers of ten at 400 °C.", "100 °C": {"r²SCAN": -37.9, "r²SCAN+rVV10": -38.5, "PBEsol": -34.5, "HSE06": -38.2, "DD-PBE0": -40.3, "r²SCAN's_slowest_and_fastest_cells": [-57.2, -23.5]}, "400 °C": {"r²SCAN": -15.2, "r²SCAN+rVV10": -15.5, "PBEsol": -13.4, "HSE06": -15.4, "DD-PBE0": -16.6, "r²SCAN's_slowest_and_fastest_cells": [-25.9, -7.2]}}, "by_cell": {"cell 1": {"search": "3 paths that a learned potential proposed, 911 pulls (237 of them drawing together atoms of the film that had lost a bond) and 16 bands met 712 sites and 25 converged saddles, in 66,718 force calls, of which the last 15,171 gained little or nothing. It had gone on from a lower site that was found after it first ended.", "barrier_eV": {"r²SCAN": 5.2, "r²SCAN+rVV10": 5.16, "PBEsol": 4.59, "HSE06": 5.33, "DD-PBE0": 5.57}, "r²SCAN": {"lowest_site": {"film's_bonds_changed": {"broken": {"Si–O": 3, "C–H": 1}, "made": {"Si–H": 1, "Si–O": 1, "Si–C": 1}}, "neighbours_Å": "O 2.17, O 2.17, O 2.64, O 2.69, O 2.73, O 2.88, O 3.27", "guest's_Bader_charge_e": 2.23, "cell's_moment_μB": 0, "lowest_empty_level": {"over_the_film's_valence_edge_eV": 4.89, "share_on_the_guest": 0.87}, "film's_strain_energy_eV": 10.21}, "highest_top": {"distance_from_the_lowest_site_Å": 5.1, "film's_bonds_changed_since_then": {"broken": {"Si–O": 2}, "made": {"Si–O": 2, "Si–H": 1}}, "guest's_Bader_charge_e": 2.14, "cell's_moment_μB": 0, "lowest_empty_level": {"over_the_film's_valence_edge_eV": 3.93, "share_on_the_guest": 0.8}, "film's_strain_energy_eV": 13.28, "atoms_within_3.6_Å_of_the_guest_xyz": "O -1.40 1.59 -0.22; O 1.09 1.89 0.37; O 1.33 -0.43 -2.07; O -1.08 -0.30 -2.38; H -2.59 -0.65 0.27; H -0.42 -1.38 2.30; O 2.86 0.12 -0.08; H -1.99 -2.26 -0.27; C -2.71 -1.46 -0.45; C -1.33 -0.91 2.70; Si 2.66 1.63 0.59; H -2.18 -1.11 2.06; Si -1.33 2.80 0.85; Si 0.27 0.05 -3.27; Si 2.94 -0.37 -1.65; O 0.60 0.91 3.23; O -1.67 1.97 2.26; Si -2.66 -0.72 -2.15; Si -1.03 0.86 3.26"}, "hops": [{"top_eV": 4.08, "top_is": "the highest point of a pull or a band, as no saddle converged", "neighbours_at_the_top_Å": "O 2.13, O 2.46, O 2.51, O 2.56, H 2.69, H 2.83, H 2.87, H 2.97", "next_site_eV": 0.44, "guest_moves_Å": 1.5, "film's_largest_move_Å": 2.6, "lesser_sites_passed": 4}, {"top_eV": 4.02, "top_is": "the highest point of a pull or a band, as no saddle converged", "next_site_eV": 0.51, "guest_moves_Å": 0.4, "film's_largest_move_Å": 2.7}, {"top_eV": 3.5, "top_is": "the highest point of a pull or a band, as no saddle converged", "guest_moves_Å": 0.5, "film's_largest_move_Å": 2.4, "lesser_sites_passed": 4}, {"top_eV": 4.8, "top_is": "the highest point of a pull or a band, as no saddle converged", "neighbours_at_the_top_Å": "O 2.33, O 2.40, O 2.45, O 2.46, H 2.46, H 2.60, H 2.73, O 2.83, O 3.08, O 3.31", "guest_moves_Å": 2.0, "film's_largest_move_Å": 2.5, "lesser_sites_passed": 4}, {"top_eV": 5.2, "top_is": "the highest point of a pull or a band, as no saddle converged", "next_site_eV": 1.34, "guest_moves_Å": 0.5, "film's_largest_move_Å": 3.9, "lesser_sites_passed": 3}, {"top_eV": 3.99, "top_is": "the highest point of a pull or a band, as no saddle converged", "neighbours_at_the_top_Å": "O 2.14, O 2.14, H 2.32, O 2.54, O 2.85", "next_site_eV": 2.58, "neighbours_there_Å": "O 2.15, O 2.52, O 2.67, O 2.70, O 2.72, O 2.72, O 2.78, H 2.80, H 2.92", "guest_moves_Å": 8.3, "film's_largest_move_Å": 2.8, "lesser_sites_passed": 5}], "film's_bonds_changed_at_the_end": {"broken": {"Si–O": 3, "Si–H": 1}, "made": {"Si–O": 4, "Si–H": 1}}, "lasting_change_in_the_film_eV": -1.51}}, "cell 2": {"search": "8 paths that a learned potential proposed, 282 pulls (50 of them drawing together atoms of the film that had lost a bond) and 7 bands met 216 sites and 51 converged saddles, in 20,860 force calls, of which the last 4,115 gained little or nothing.", "barrier_eV": {"r²SCAN": 2.7, "r²SCAN+rVV10": 2.83, "PBEsol": 2.59, "HSE06": 2.65, "DD-PBE0": 2.87}, "r²SCAN": {"lowest_site": {"film's_bonds_changed": {"broken": {"Si–O": 1}}, "guest's_Bader_charge_e": 2.26, "cell's_moment_μB": 0, "highest_filled_level": {"share_on_the_guest": 0.01}, "lowest_empty_level": {"over_the_film's_valence_edge_eV": 4.43, "share_on_the_guest": 0.95}, "film's_strain_energy_eV": 9.33}, "highest_top": {"distance_from_the_lowest_site_Å": 4.4, "film's_bonds_changed_since_then": {"broken": {"Si–O": 1}, "made": {"Si–O": 1}}, "neighbours_Å": "O 2.09, O 2.34, O 2.56, O 2.85, O 3.03", "guest's_Bader_charge_e": 2.21, "cell's_moment_μB": 0, "lowest_empty_level": {"over_the_film's_valence_edge_eV": 3.28, "share_on_the_guest": 0.96}, "film's_strain_energy_eV": 8.99, "atoms_within_3.6_Å_of_the_guest_xyz": "O -1.86 0.91 0.29; O 1.30 1.68 1.00; O -0.82 0.19 2.42; O 1.73 -0.39 2.24; O 3.03 0.10 0.04; Si -2.19 1.06 1.88; Si 2.60 0.79 1.46; O -0.66 -3.26 0.39; Si 0.48 -0.31 3.34; O 0.38 3.45 -0.42"}, "hops": [{"top_is": "the highest point of a pull or a band, as no saddle converged", "guest_moves_Å": 0.4, "film's_largest_move_Å": 2.4, "lesser_sites_passed": 3}, {"guest_moves_Å": 3.7, "film's_largest_move_Å": 1.5, "lesser_sites_passed": 2}, {"neighbours_at_the_top_Å": "O 2.09, O 2.34, O 2.56, O 2.85, O 3.03", "guest_moves_Å": 3.0, "film's_largest_move_Å": 3.0, "lesser_sites_passed": 2}, {"neighbours_there_Å": "O 1.83, O 2.87, O 2.91, O 2.98, O 3.04, O 3.08", "guest_moves_Å": 5.1, "film's_largest_move_Å": 4.9, "lesser_sites_passed": 2}, {"top_is": "the highest point of a pull or a band, as no saddle converged", "neighbours_at_the_top_Å": "O 1.82, O 2.60, H 2.79, H 2.86, O 2.92", "neighbours_there_Å": "O 1.84, O 2.78, O 2.80, O 2.80, H 2.85, H 2.87", "guest_moves_Å": 4.6, "film's_largest_move_Å": 6.9, "lesser_sites_passed": 1}, {"top_is": "the highest point of a pull or a band, as no saddle converged", "neighbours_at_the_top_Å": "O 1.82, H 2.59, O 2.67, H 2.69, H 2.70, H 2.77", "guest_moves_Å": 3.6, "film's_largest_move_Å": 2.1}], "film's_bonds_changed_at_the_end": {"broken": {"Si–O": 2}, "made": {"Si–Si": 1, "Si–O": 1}}, "lasting_change_in_the_film_eV": 4.06}}, "cell 3": {"search": "4 paths that a learned potential proposed, 202 pulls (51 of them drawing together atoms of the film that had lost a bond) and 3 bands met 186 sites and 19 converged saddles, in 15,269 force calls, of which the last 7,547 gained little or nothing.", "barrier_eV": {"r²SCAN+rVV10": 4.47, "PBEsol": 4.25, "DD-PBE0": 4.52}, "r²SCAN": {"lowest_site": {"film's_bonds_changed": {"broken": {"Si–O": 2, "C–H": 1}, "made": {"Si–C": 1, "Si–H": 1}}, "neighbours_Å": "O 2.12, O 2.20, O 2.56, O 2.67, O 2.75, O 3.16", "cell's_moment_μB": 0, "lowest_empty_level": {"over_the_film's_valence_edge_eV": 4.66, "share_on_the_guest": 0.9}, "film's_strain_energy_eV": 9.82}, "highest_top": {"distance_from_the_lowest_site_Å": 12.3, "film's_bonds_changed_since_then": {"broken": {"Si–H": 1}, "made": {"Si–O": 2}}, "guest's_Bader_charge_e": 2.12, "cell's_moment_μB": 0, "lowest_empty_level": {"over_the_film's_valence_edge_eV": 2.76, "share_on_the_guest": 0.94}, "film's_strain_energy_eV": 9.15}, "hops": [{"top_eV": 3.19, "top_is": "the highest point of a pull or a band, as no saddle converged", "next_site_eV": 1.89, "guest_moves_Å": 4.8, "film's_largest_move_Å": 2.3}, {"top_eV": 4.13, "top_is": "the highest point of a pull or a band, as no saddle converged", "next_site_eV": 1.56, "guest_moves_Å": 0.2, "film's_largest_move_Å": 2.8, "lesser_sites_passed": 1}, {"top_eV": 3.67, "top_is": "the highest point of a pull or a band, as no saddle converged", "next_site_eV": 0.78, "neighbours_there_Å": "H 2.06, O 2.14, O 2.62, O 2.71, O 2.79", "guest_moves_Å": 3.5, "film's_largest_move_Å": 5.8, "lesser_sites_passed": 1}, {"top_is": "the highest point of a pull or a band, as no saddle converged", "next_site_eV": 0.75, "neighbours_there_Å": "H 2.10, O 2.15, O 2.58, O 2.81, O 2.92", "guest_moves_Å": 0.2, "film's_largest_move_Å": 3.8, "lesser_sites_passed": 1}, {"top_eV": 3.38, "top_is": "the highest point of a pull or a band, as no saddle converged", "next_site_eV": 1.19, "guest_moves_Å": 3.5, "film's_largest_move_Å": 2.0}, {"next_site_eV": 3.91, "guest_moves_Å": 9.2, "film's_largest_move_Å": 8.2, "lesser_sites_passed": 8}], "film's_bonds_changed_at_the_end": {"broken": {"Si–H": 1}, "made": {"Si–O": 2}}, "lasting_change_in_the_film_eV": -3.26}}, "cell 4": {"search": "8 paths that a learned potential proposed, 466 pulls (76 of them drawing together atoms of the film that had lost a bond) and 15 bands met 360 sites and 53 converged saddles, in 31,945 force calls, of which the last 4,166 gained little or nothing.", "barrier_eV": {"r²SCAN": 2.74, "r²SCAN+rVV10": 2.79, "PBEsol": 2.64, "HSE06": 2.73, "DD-PBE0": 2.84}, "r²SCAN": {"lowest_site": {"film's_bonds_changed": {"broken": {"Si–O": 2}, "made": {"Si–Si": 1}}, "neighbours_Å": "O 2.14, O 2.15, O 2.67, O 2.84, O 2.94, O 3.05", "cell's_moment_μB": 0, "lowest_empty_level": {"over_the_film's_valence_edge_eV": 4.4, "share_on_the_guest": 0.94}, "film's_strain_energy_eV": 9.94}, "highest_top": {"distance_from_the_lowest_site_Å": 4.3, "film's_bonds_changed_since_then": {"broken": {"Si–O": 1}, "made": {"Si–O": 1}}, "cell's_moment_μB": 0, "highest_filled_level": {"over_the_film's_valence_edge_eV": 0.09, "share_on_the_guest": 0.24}, "film's_strain_energy_eV": 9.13}, "hops": [{"neighbours_there_Å": "O 2.12, O 2.13, O 2.71, O 2.75, O 2.89, H 2.91", "guest_moves_Å": 2.0, "film's_largest_move_Å": 1.7, "lesser_sites_passed": 1}, {"top_is": "the highest point of a pull or a band, as no saddle converged", "neighbours_at_the_top_Å": "O 1.96, O 2.54, O 2.75, O 2.76, O 2.79, O 3.03", "guest_moves_Å": 2.9, "film's_largest_move_Å": 2.4, "lesser_sites_passed": 2}, {"guest_moves_Å": 3.5, "film's_largest_move_Å": 4.9}, {"top_is": "the highest point of a pull or a band, as no saddle converged", "neighbours_at_the_top_Å": "O 1.84, O 2.75, H 2.79, O 2.79, H 2.94, O 3.00", "neighbours_there_Å": "O 1.85, O 2.75, H 2.82, O 2.88, O 3.03, O 3.13, O 3.17", "guest_moves_Å": 2.1, "film's_largest_move_Å": 3.3}, {"neighbours_at_the_top_Å": "O 1.83, H 2.73, H 2.81, H 2.86, O 2.88, O 2.93, H 2.97", "neighbours_there_Å": "O 1.86, O 2.80, O 2.80, O 2.85, O 2.88, O 2.92", "guest_moves_Å": 4.6, "film's_largest_move_Å": 2.7, "lesser_sites_passed": 2}, {"neighbours_at_the_top_Å": "O 1.83, O 2.70, O 2.78, H 2.79, H 2.98", "neighbours_there_Å": "O 1.83, H 2.75, O 2.81, H 2.85, H 2.92, O 2.94, O 2.99", "guest_moves_Å": 4.3, "film's_largest_move_Å": 3.1, "lesser_sites_passed": 1}], "film's_bonds_changed_at_the_end": {"broken": {"Si–O": 1}, "made": {"Si–O": 1}}, "lasting_change_in_the_film_eV": 4.23}}}, "doubts": ["Some of these results are doubtful; see the notes after them."], "notes_on_the_results": {"doubts": ["The highest top in cell 1 is the highest point of a pull or a band, as no saddle converged, so it's rough.", "In cell 2 the guest leaves the film damaged, so a lower way probably exists, which may be a collective one.", "In cell 4 the guest leaves the film damaged, so a lower way probably exists, which may be a collective one."]}, "run_times": ["further relaxations at one charge, in r²SCAN at the searches' cutoff, in our DFT code, 4 runs (145 atoms): 1,818 to 2,510 s each on 8 vCPUs (AMD EPYC).", "a stretch of the search for hops, in r²SCAN at the searches' cutoff, in our DFT code, 12 runs (145 atoms): 2,241 to 9,253 s each on 8 vCPUs (AMD EPYC, Intel Xeon).", "searches for saddles and their ends with a learned potential, and not DFT, 10 runs (145 atoms): 541 to 1,458 s each on one shared H100.", "saddles from proposed paths, in r²SCAN at the searches' cutoff, in our DFT code, 4 runs (145 atoms): 3,507 to 9,208 s each on 8 vCPUs (AMD EPYC, Intel Xeon).", "a stretch of the search for hops, in r²SCAN at the searches' cutoff, in our DFT code, 14 runs (145 atoms): 1,707 to 8,893 s each on 16 vCPUs (AMD EPYC, AMD EPYC 9755, Intel Xeon, Intel Xeon 6975P-C).", "a stretch of the search for hops, in r²SCAN at the searches' cutoff, in our DFT code, 4 runs (145 atoms): 395 to 2,369 s each on one H100.", "relaxations of the film with the guest taken out, in r²SCAN at the searches' cutoff, in our DFT code, 5 runs (144 atoms): 607 to 2,302 s each on 4 vCPUs (AMD EPYC 9755, Intel Xeon).", "single points in r²SCAN, with the search for lower states, in our DFT code, 17 runs (144 to 145 atoms): 43 to 1,284 s each on 8 vCPUs (AMD EPYC, AMD EPYC 9755, Intel Xeon).", "single points in r²SCAN, then r²SCAN+rVV10, then PBEsol, with the search for lower states, in our DFT code, 10 runs (145 atoms): 147 to 549 s each on 8 vCPUs (AMD EPYC, AMD EPYC 9755, Intel Xeon).", "single points in HSE06, then DD-PBE0, with the search for lower states, in our DFT code, 4 runs (145 atoms): 30 to 34 s each on one H100.", "single points in HSE06, then DD-PBE0, with the search for lower states, in our DFT code, 6 runs (145 atoms): 442 to 1,388 s each on 16 vCPUs (AMD EPYC, Intel Xeon)."]}